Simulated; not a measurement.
{"formula": "Tl6Ge2O7", "space_group": "P-3", "property": "refractive index and optical absorption", "method": {"name": "r²SCAN by independent particles, moved to HSE06's gap, without excitons, local fields, phonons or spin–orbit coupling", "program": "dft", "known_error": "In our tests on 54 crystals with direct gaps over 1.2 eV, it missed the refractive index measured below the gap by 3% on average, while Abbe numbers were about a quarter too high, and absorption near the edge was often only half the measured."}, "notes": ["If p, d or f levels of Tl form a band edge, spin–orbit coupling mixes them, which can brighten a weak or forbidden transition, though not one that parity forbids.", "The onsets share the error of HSE06's gap. In our tests on 150 semiconductors to which it gave 1 to 4 eV, HSE06 missed the measured gap by 0.3 eV on average, and was up to about 1 eV too narrow in ionic ones.", "The remaining notes are on the crystal's structure and ground state.", "The gap in r²SCAN is typically 20 to 30% too narrow, by our tests.", "With spin–orbit coupling a gap in r²SCAN is usually too narrow, so it needn't be nearer the real one than the gap without."], "caution": "Some of these results are doubtful; see the notes after them.", "values": {"refractive_index_at_long_wavelengths": 2.1, "electronic_permittivity": 4.41, "refractive_index_at_589_nm": 2.23, "refractive_index_at_589_nm_by_polarisation": {"across c": 2.23, "along c": 2.21}, "birefringence_at_long_wavelengths": 0.019, "birefringence_at_589_nm": 0.025, "abbe_number": null, "onset_of_direct_absorption_at_1_per_μm_eV": 3.17, "onset_above_band_gap_eV": 0.9, "onset_of_direct_absorption_at_10_per_μm_eV": 3.69, "direct_absorption_at_589_nm_per_μm": 0, "efficiency_of_an_ideal_solar_cell_0.5_μm_thick_by_direct_absorption_percent": 5.6}, "structure": {"cell": {"a": 9.958, "c": 8.15}, "sites": [["Tl", "6g", 0.0426, 0.3542, 0.1204], ["Tl", "6g", 0.0397, 0.3602, 0.6323], ["Ge", "2d", "1/3", "2/3", 0.4043], ["Ge", "2d", "1/3", "2/3", 0.8424], ["O", "2d", "1/3", "2/3", 0.6232], ["O", "6g", 0.1393, 0.5438, 0.8943], ["O", "6g", 0.1396, 0.5424, 0.3513]], "relaxed_in": "r²SCAN", "starting_structure": "a calculated one from the Materials Cloud three-dimensional crystals database, as copied in the data set Massive Atomic Diversity"}, "ground_state": {"method": "r²SCAN", "program": "dft", "energy_above_hull_meV_per_atom": 0, "magnetic_order": "none"}, "notes_on_the_results": {"notes": ["Every transition is moved up by 0.44 eV, which makes the least direct gap 2.31 eV, as in HSE06. The band gap in HSE06 is 2.26 eV, and without phonons nothing is absorbed between the two.", "The transition across r²SCAN's least direct gap, at Γ, is forbidden or nearly so: its Kane energy 2|p|²/m is under 0.01 eV. The first transition at that point whose mean Kane energy is 1 eV or more lies 1.24 eV higher.", "Direct absorption that is under 1 per μm, but can still matter in a thick piece, begins at the least direct gap of 2.31 eV.", "The polarisations' onsets lie close together: their spread, from where one reaches 1 per μm to where all do, is 0.02 eV.", "Up to 9 eV, the mean ε₂, smoothed by 0.1 eV, has a peak of 6.2 at 5.0 eV.", "The mean index rises by 0.1145 from 656 to 486 nm, for an Abbe number of 10.7, which doesn't count, since the crystal absorbs at or near those wavelengths.", "Sunlight (AM1.5G) offers 9.5 mA/cm² above the band gap of 2.26 eV, of which a film 500 nm thick on a mirror, with no reflection at its front, absorbs 3.2. With only the radiative loss of a perfect absorber with that gap, a film's efficiency would be 5.6%.", "Spin–orbit coupling, which is left out, narrows the least direct gap by 0.09 eV, and may move the onsets by as much.", "The remaining notes are on the crystal's structure and ground state.", "The ground state's band edges weren't searched for again with spin–orbit coupling, so its gap with that may be too wide."]}, "run_times": {"this_property": ["HSE06 single point with band energies (30 atoms, 18 k-points, bands at 3 k-points): 45 s on 32 vCPUs (Intel Xeon).", "r²SCAN single point with independent-particle optics (30 atoms, 36 k-points, 277 bands, k·p interpolation between the k-points): 57 s on 16 vCPUs (AMD EPYC).", "r²SCAN single point with independent-particle optics (30 atoms, 36 k-points, 1 k-point for the optics, 51 empty bands): 21 s on 16 vCPUs (AMD EPYC).", "Together these used 45 vCPU-minutes."]}}